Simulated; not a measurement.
{"formula": "SrAgZn3", "space_group": "Cmcm", "property": "electric field gradients and quadrupole couplings", "method": {"name": "r²SCAN", "program": "dft", "known_error": "In our tests on 74 crystals, 83 quadrupole couplings of various elements lay typically 10% from the measured ones, and within 25% four times in five, though small ones can be far off."}, "notes": ["The gradients are for atoms at rest. Vzz is the tensor's principal value of largest size. A coupling is the size of eQVzz/h, for the isotope's tabulated quadrupole moment Q (Stone, IAEA, INDC(NDS)-0833, 2021). A site's number counts its element's sites in the structure's order."], "caution": "Some of these results are doubtful; see the notes after them.", "structure": {"cell": {"a": 6.392, "b": 10.578, "c": 6.176}, "sites": [["Sr", "4c", 0, 0.2351, 0.25], ["Ag", "4c", 0, 0.8964, 0.25], ["Zn", "4c", 0, 0.647, 0.25], ["Zn", "8e", 0.2924, 0, 0]], "relaxed_in": "r²SCAN", "starting_structure": "a calculated one from the Alexandria database"}, "values": {"sites": {"Sr": {"Vzz_1e21_V_per_m2": -1.46, "asymmetry": 0.04, "isotope": "87Sr", "quadrupole_coupling_size_MHz": 10.7, "highest_NQR_line_MHz": 1.79}, "Ag": {"Vzz_1e21_V_per_m2": 2.71, "asymmetry": 0.12}, "Zn1": {"Vzz_1e21_V_per_m2": 2.75, "asymmetry": 0.31, "Vzz_axis": "along a", "isotope": "67Zn", "quadrupole_coupling_size_MHz": 8.11, "highest_NQR_line_MHz": 2.39}, "Zn2": {"Vzz_1e21_V_per_m2": 2.15, "asymmetry": 0.2, "Vzz_axis": "at 87° to its shortest bond (to Zn)", "isotope": "67Zn", "quadrupole_coupling_size_MHz": 6.33, "highest_NQR_line_MHz": 1.88}}}, "ground_state": {"method": "r²SCAN", "program": "dft", "energy_above_hull_meV_per_atom": 41, "magnetic_order": "none"}, "notes_on_the_results": {"notes": ["At Sr and Ag, a coarser mesh of k-points may change the gradient by up to a quarter, or by 0.04 × 10²¹ V/m² where it is small."]}, "run_times": {"this_property": ["r²SCAN single point with electric field gradients, 2 runs (10 atoms): 17 s (840 k-points) and 24 s (1,920 k-points) on 16 vCPUs (AMD EPYC)."]}}